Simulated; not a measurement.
{"formula": "Ba2GeTe2S2", "space_group": "P2_1/m", "property": "electric field gradients and quadrupole couplings", "method": {"name": "r²SCAN+rVV10", "program": "dft", "known_error": "In our tests on 74 crystals, 83 quadrupole couplings of various elements lay typically 10% from the measured ones, and within 25% four times in five, though small ones can be far off."}, "notes": ["The gradients are for atoms at rest. Vzz is the tensor's principal value of largest size. A coupling is the size of eQVzz/h, for the isotope's tabulated quadrupole moment Q (Stone, IAEA, INDC(NDS)-0833, 2021). A site's number counts its element's sites in the structure's order.", "Spin–orbit coupling is left out, which can move the gradients at and beside Te. In our tests it moved some heavy elements' by next to nothing, and Bi's in Bi₂Se₃ by over half.", "The remaining notes are on the crystal's structure and ground state.", "Without spin–orbit coupling, a narrow gap in r²SCAN+rVV10 of a compound of Sb, Te, Hg or Tl can be too wide as well as too narrow.", "With spin–orbit coupling a gap in r²SCAN+rVV10 is usually too narrow, so it needn't be nearer the real one than the gap without."], "caution": "Some of these results are doubtful; see the notes after them.", "values": {"sites": {"Ba1": {"Vzz_1e21_V_per_m2": -4.78, "asymmetry": 0.99, "isotope": "137Ba", "quadrupole_coupling_size_MHz": 27.3, "highest_NQR_line_MHz": 15.7}, "Ba2": {"Vzz_1e21_V_per_m2": 7.01, "asymmetry": 0.21, "isotope": "137Ba", "quadrupole_coupling_size_MHz": 40.0, "highest_NQR_line_MHz": 20.2}, "Ge": {"Vzz_1e21_V_per_m2": 1.69, "asymmetry": 0.1, "isotope": "73Ge", "quadrupole_coupling_size_MHz": 8.02, "highest_NQR_line_MHz": 1.34}, "Te1": {"Vzz_1e21_V_per_m2": 54.6, "asymmetry": 0.08}, "Te2": {"Vzz_1e21_V_per_m2": 56.0, "asymmetry": 0.12}, "S": {"Vzz_1e21_V_per_m2": 13.2, "asymmetry": 0.05, "Vzz_axis": "towards a neighbouring Ge", "isotope": "33S", "quadrupole_coupling_size_MHz": 22.2, "highest_NQR_line_MHz": 11.1}}}, "structure": {"cell": {"a": 7.319, "b": 7.034, "c": 9.111, "beta": 108.2}, "sites": [["Ba", "2e", 0.2117, 0.25, 0.0529], ["Ba", "2e", 0.2097, 0.25, 0.5521], ["Ge", "2e", 0.7841, 0.25, 0.1963], ["Te", "2e", 0.6121, 0.25, 0.4032], ["Te", "2e", 0.6139, 0.25, 0.9036], ["S", "4f", 0.0144, 0.504, 0.7519]], "relaxed_in": "r²SCAN+rVV10", "starting_structure": "a calculated one from the Open Quantum Materials Database"}, "ground_state": {"method": "r²SCAN+rVV10", "program": "dft", "energy_above_hull_meV_per_atom": 0, "magnetic_order": "none"}, "notes_on_the_results": {"notes": ["Among the atoms of S, Vzz lies along 2 different directions.", "By Löwdin's projections, S's p orbital along the axis of Vzz holds 1.31 electrons, and the two across it 1.67 each on average. These counts move charge from anions to cations, so they compare only between sites with like neighbours, and to about 0.03 electron. In our tests such counts followed large changes of a gradient, but not always those of about 10%.", "Where the asymmetry is near 1, Vzz's sign and axis say little."]}, "run_times": {"this_property": ["r²SCAN+rVV10 single point with electric field gradients (14 atoms, 90 k-points): 10 s on 16 vCPUs (AMD EPYC).", "r²SCAN+rVV10 single point (14 atoms, 90 k-points): 15 s on 16 vCPUs (AMD EPYC).", "Together these used 6.7 vCPU-minutes."]}}